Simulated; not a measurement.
{"formula": "C13H8AgF3N2O3S2", "space_group": "P-1", "property": "relaxed structure and formation energy", "method": {"name": "r²SCAN+rVV10", "program": "dft", "known_error": "On molecular and organic crystals with hydrogen in our tests, none with a Hubbard U, it put 14 formation energies 0.1 eV per atom below their measured enthalpies, and made volumes 5% too small, on average. Its competing phases and elements may have used any of our builds. Put on one zero, their energies agreed within 0.13 meV per atom in nine of ten, but about one magnetic run in fifty ended in another state."}, "notes": ["The hull is built from a list of measured and predicted phases of these elements, in the same method. Most of those were relaxed by a learned potential and then loosely by DFT, which in a few left the potential's cell as it was.", "In our tests the cohesive energies of 22 transition metals missed by 0.4 eV per atom on average, and a compound carries its elements' errors in proportion.", "The formation energy leaves out zero-point energy, which matters with so much hydrogen.", "An organic compound can lie far above the hull and still keep, since its bonds change only over high barriers.", "The groups are judged by their atoms' distances, and leave out bonds to metals.", "A label such as C1 counts that element's sites, in the structure's order.", "The formation energy is relative to fcc Ag, graphite, O₂ molecules, N₂ molecules, H₂ molecules, orthorhombic S₈ and F₂ molecules.", "Our list of phases has no other structure of this formula, so none was compared.", "r²SCAN+rVV10 puts Cu's and Ag's filled d levels too high, so such a compound's gap is typically 0.6 to 1.1 eV too narrow, and can close."], "structure": {"cell": {"a": 7.96, "b": 9.724, "c": 10.218, "alpha": 110.65, "beta": 100.42, "gamma": 97.08}, "sites": [["Ag", "2i", 0.2142, 0.3489, 0.3733], ["C", "2i", 0.0125, 0.9818, 0.1951], ["C", "2i", 0.0036, 0.7646, 0.3216], ["C", "2i", 0.1, 0.1565, 0.8742], ["C", "2i", 0.1054, 0.2633, 0.811], ["C", "2i", 0.1227, 0.0123, 0.3291], ["C", "2i", 0.1188, 0.9028, 0.3901], ["C", "2i", 0.2488, 0.5283, 0.1767], ["C", "2i", 0.3257, 0.6336, 0.1313], ["C", "2i", 0.3305, 0.1374, 0.5305], ["C", "2i", 0.3881, 0.7998, 0.833], ["C", "2i", 0.4377, 0.6383, 0.4013], ["C", "2i", 0.4667, 0.7437, 0.2255], ["C", "2i", 0.474, 0.2534, 0.6361], ["O", "2i", 0.1065, 0.6209, 0.8111], ["O", "2i", 0.113, 0.7081, 0.6149], ["O", "2i", 0.2898, 0.5266, 0.6436], ["N", "2i", 0.2407, 0.1446, 0.4125], ["N", "2i", 0.3042, 0.5306, 0.3096], ["H", "2i", 0.0147, 0.0667, 0.149], ["H", "2i", -0.0004, 0.682, 0.37], ["H", "2i", 0.1371, 0.4414, 0.1077], ["H", "2i", 0.187, 0.1818, 0.9781], ["H", "2i", 0.1964, 0.3701, 0.8654], ["H", "2i", 0.2735, 0.6295, 0.0243], ["H", "2i", 0.4743, 0.639, 0.5091], ["H", "2i", 0.4694, 0.1739, 0.8081], ["S", "2i", 0.2033, 0.6463, 0.7115], ["S", "2i", 0.2726, 0.9706, 0.5525], ["F", "2i", 0.3308, 0.9179, 0.9122], ["F", "2i", 0.4863, 0.7522, 0.9232], ["F", "2i", 0.4915, 0.8459, 0.7605]], "relaxed_in": "r²SCAN+rVV10", "before_relaxation": {"source": "a measured one from the Crystallography Open Database", "space_group": "P-1", "cell": {"a": 8.091, "b": 9.905, "c": 10.467, "alpha": 109.18, "beta": 101.97, "gamma": 97.67}, "sites": [["Ag", "2i", 0.206, 0.3551, 0.3823], ["C", "2i", 0.0119, 0.9916, 0.2058], ["C", "2i", 0.0134, 0.774, 0.3272], ["C", "2i", 0.0969, 0.1453, 0.8626], ["C", "2i", 0.0974, 0.2522, 0.8026], ["C", "2i", 0.1242, 0.0198, 0.3368], ["C", "2i", 0.1249, 0.911, 0.3951], ["C", "2i", 0.2484, 0.5245, 0.1797], ["C", "2i", 0.3245, 0.6258, 0.1335], ["C", "2i", 0.334, 0.1424, 0.5339], ["C", "2i", 0.3922, 0.7878, 0.8299], ["C", "2i", 0.4355, 0.6369, 0.4004], ["C", "2i", 0.4634, 0.7362, 0.2252], ["C", "2i", 0.4781, 0.258, 0.6381], ["O", "2i", 0.1158, 0.6107, 0.8045], ["O", "2i", 0.1191, 0.7045, 0.6196], ["O", "2i", 0.2902, 0.5278, 0.6449], ["N", "2i", 0.2416, 0.1517, 0.4194], ["N", "2i", 0.3028, 0.5292, 0.3119], ["H", "2i", 0.0104, 0.0634, 0.1654], ["H", "2i", 0.0132, 0.7022, 0.3677], ["H", "2i", 0.1549, 0.4493, 0.1165], ["H", "2i", 0.1724, 0.1671, 0.9516], ["H", "2i", 0.1745, 0.3437, 0.8512], ["H", "2i", 0.2826, 0.6201, 0.0407], ["H", "2i", 0.4725, 0.6419, 0.4934], ["H", "2i", 0.4826, 0.1939, 0.8045], ["S", "2i", 0.2087, 0.6411, 0.7112], ["S", "2i", 0.2819, 0.9766, 0.5545], ["F", "2i", 0.34, 0.902, 0.9022], ["F", "2i", 0.4884, 0.7438, 0.9204], ["F", "2i", 0.4944, 0.8322, 0.7613]]}}, "values": {"formation_energy_eV_per_atom": -0.365, "energy_above_hull_meV_per_atom": 294, "cohesive_energy_eV_per_atom": 5.02, "band_gap_eV": 2.51, "gap_is_direct": false, "least_direct_gap_eV": 2.54, "density_g_per_cm3": 2.19, "volume_Å3_per_atom": 11.13, "magnetic_order": "none", "covalent_groups_of_non_metals_per_formula_unit": {"C12H8N2S": 1, "CF3O3S": 1}, "dimensions_of_bonding": 1, "is_polar": false, "nearest_neighbours_Å": {"C–H": 1.08, "C–N": 1.31, "C–F": 1.34, "C–C": 1.38, "O–S": 1.45, "C–S": 1.73, "Ag–N": 2.17}, "neighbours": {"Ag": "2 N at 2.17 and 2.19 Å (153° apart) and 3 O (1 at 2.60, 1 at 2.63 and 1 at 3.00 Å)", "C1, C2, C3, C4, C8 and C12": "1 H at 1.08 to 1.09 Å and 2 C at 1.38 to 1.40 Å (C–C–C 118 to 121°)", "C5": "1 N at 1.38 Å and 2 C at 1.40 and 1.41 Å", "C6": "2 C at 1.39 and 1.41 Å (122° apart) and 1 S at 1.73 Å", "C7 and C11": "1 H at 1.08 Å, 1 N at 1.33 to 1.34 Å and 1 C at 1.39 Å (N–C–C 122 to 123°)", "C9": "1 N at 1.31 Å, 1 C at 1.46 Å (N–C–C 125°) and 1 S at 1.73 Å", "C10": "3 F at 1.34 Å and 1 S at 1.85 Å", "C13": "3 C (1 at 1.39, 1 at 1.40 and 1 at 1.46 Å)", "O1": "1 S at 1.45 Å and 1 Ag at 3.00 Å (S–O–Ag 88°)", "O2 and O3": "1 S at 1.45 to 1.46 Å and 1 Ag at 2.60 to 2.63 Å (S–O–Ag 104 to 127°)", "N1 and N2": "2 C at 1.31 to 1.38 Å (111 to 119° apart) and 1 Ag at 2.17 to 2.19 Å", "H1, H2, H3, H4, H5, H6, H7 and H8": "1 C at 1.08 to 1.09 Å", "S1": "3 O (2 at 1.45 and 1 at 1.46 Å) and 1 C at 1.85 Å", "S2": "2 C at 1.73 Å (90° apart)", "F1, F2 and F3": "1 C at 1.34 Å"}, "shortest_distances_of_other_pairs_Å": {"Ag–C": 3.03, "Ag–S": 3.29}, "lowest_mixture_of_other_formulas": [{"formula": "NH4HF2", "space_group": "Pmna", "share_of_atoms": 0.375, "formation_energy_eV_per_atom": -1.183, "structure_is_from": "the Materials Project"}, {"formula": "C", "share_of_atoms": 0.352}, {"formula": "CO2", "space_group": "Pa-3", "share_of_atoms": 0.117, "formation_energy_eV_per_atom": -1.384, "structure_is_from": "the Materials Project"}, {"formula": "AgS2", "space_group": "Pa-3", "share_of_atoms": 0.094, "formation_energy_eV_per_atom": -0.093, "structure_is_by_analogy": true}, {"formula": "C3H3O3N3", "space_group": "C2/c", "share_of_atoms": 0.062, "formation_energy_eV_per_atom": -0.711, "structure_is_from": "the Materials Project"}], "energy_above_that_mixture_meV_per_atom": 294}, "measured": ["Measured at 223 K: a = 8.091 Å, b = 9.905 Å, c = 10.467 Å, α = 109.18°, β = 101.97° and γ = 97.67° (Kundu et al., Crystal Growth & Design, 2010; COD 4502488). The relaxed volume is 5.8% smaller. In the measured cell, the relaxed fractional coordinates put every atom but H within 0.20 Å of its measured place, and every H within 0.27 Å. A measured place of H is often rough, above all where it was found with X-rays, which hardly see H and put it too near the atom that it is bonded to."], "notes_on_the_results": {"notes": ["DFT reaches this structure both by itself and after a learned potential has taken the relaxation's first steps. No distortion of lower symmetry was looked for, except any that an order of spins or orbitals brings, so the crystal may be unstable against one.", "Its volume ends 6% smaller than in the measured structure from which it began. The calculation leaves out thermal and zero-point expansion.", "Through its 3 O and 2 N, Ag shares an edge with 1 S, and a corner with 1 S. Through its 3 O, S1 shares an edge with 1 Ag, and a corner with 1 Ag. That count leaves out C and F.", "The strongest bonds, judged by their lengths, form chains, and the shortest contact between those is O–H at 2.31 Å. Between atoms other than H it is F–F at 2.86 Å.", "No moments survive from a start with parallel spins.", "The band gap is indirect, from the zone-boundary point k = (0, 0.5, 0) to the zone-boundary point k = (0.5, 0, 0). The least direct gap lies at the zone-boundary point k = (0.5, 0, 0). Here k is in the reciprocal axes of the conventional cell."]}, "run_times": {"relaxation_and_ground_state": ["The learned potential PET-MAD, first guess at the structure, which DFT may not use (64 atoms): 45 s on 4 vCPUs (AMD EPYC).", "r²SCAN+rVV10 single point, 2 runs (64 atoms, spin-polarised): 22 s (12 k-points) and 22 s (18 k-points) on 16 vCPUs (AMD EPYC).", "r²SCAN+rVV10 relaxation, 4 runs (64 atoms): from 16 s (18 k-points, 2 steps) to 50 s (12 k-points, 14 steps) on 16 vCPUs (AMD EPYC), summing to 2.3 min.", "r²SCAN+rVV10 single point with band energies, 2 runs (64 atoms, 18 k-points): 27 s (bands at 45 k-points) and 35 s (bands at 65 k-points) on 16 vCPUs (AMD EPYC).", "Together these used 69 vCPU-minutes."]}}